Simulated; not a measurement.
{"formula": "La5Sn3P", "space_group": "P6_3/mcm", "property": "Mössbauer parameters", "of": {"nucleus": "119Sn"}, "method": {"name": "r²SCAN", "program": "dft", "known_error": "In our tests its isomer shifts missed 27 measured ones by 0.12 mm/s on average, and its splittings were typically a quarter off, and too large for tin(II)."}, "notes": ["The parameters are for atoms at rest. Velocities are for the γ ray of 23.87 keV. The splitting has the sign of eQVzz, for the excited level's tabulated quadrupole moment Q of −132 mb (Stone, IAEA, INDC(NDS)-0833, 2021).", "The isomer shift is against CaSnO₃ or SnO₂, from the density at the nucleus by a straight line that is fitted to the measured shifts of 27 sites. How well it ranks similar crystals hasn't been tested.", "Spin–orbit coupling is left out, which can move the gradients at and beside Sn. In our tests it moved some heavy elements' by next to nothing, and Bi's in Bi₂Se₃ by over half."], "caution": "The crystal's structure or ground state is in some doubt; see the notes after the results.", "values": {"sites": {"Sn": {"isomer_shift_mm_per_s": 1.92, "quadrupole_splitting_mm_per_s": -0.91, "Vzz_1e21_V_per_m2": 10.9, "asymmetry": 0.07, "Vzz_axis": "along c"}}}, "structure": {"cell": {"a": 9.583, "c": 7.318}, "sites": [["La", "4d", "1/3", "2/3", 0], ["La", "6g", 0.2385, 0, 0.25], ["Sn", "6g", 0.5977, 0, 0.25], ["P", "2b", 0, 0, 0]], "relaxed_in": "r²SCAN", "starting_structure": "a guess, made by putting other elements into another crystal's structure, and relaxing or resizing it with learned potentials"}, "ground_state": {"method": "r²SCAN", "program": "dft", "energy_above_hull_meV_per_atom": 5, "magnetic_order": "none"}, "notes_on_the_results": {"notes": ["By Löwdin's projections, Sn's valence shell holds 1.43 s and 3.22 p electrons, of which the p orbital along the axis of Vzz holds 1.03 electrons, and the two across it 1.09 each on average. These counts move charge from anions to cations, so they compare only between sites with like neighbours, and to about 0.03 electron. In our tests an imbalance of under 0.2 electron followed the gradient poorly. In a few test crystals an s electron was worth about +3.6 mm/s of shift, and a p electron −0.4.", "The remaining notes are on the crystal's structure and ground state.", "The ground state's bands, in r²SCAN, touch or overlap only slightly, and that functional can close a real gap."]}, "run_times": {"this_property": ["r²SCAN single point with electric field gradients, 2 runs (18 atoms): 9 s (189 k-points) and 11 s (441 k-points) on 16 vCPUs (AMD EPYC).", "r²SCAN single point (18 atoms, 189 k-points): 24 s on 16 vCPUs (AMD EPYC).", "Together these used 12 vCPU-minutes."]}}